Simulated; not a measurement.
{"formula": "K2Cu(SO4)Cl2", "space_group": "Pnma", "property": "phonon spectrum", "method": {"name": "harmonic phonons by finite displacements in r²SCAN", "program": "The DFT code for the forces and phonopy 4.13 for the interpolation, with our own scripts for the force constants and sums", "known_error": "In our tests of r²SCAN on magnetic insulators, mostly with a U, the highest optical frequency at Γ, without any longitudinal shift, was typically 1% from the measured one and at worst 35% (17 crystals), and the entropy, which lacks the spins' part, up to 22% too low (4)."}, "notes": ["The force constants are from frozen waves at 8 distinct wavevectors, on a superlattice that is at least 12 Å across.", "The LO–TO splitting is from Born charges and ε∞ found by perturbation theory with PBEsol+U, on the crystal as relaxed in PBEsol+U, with a U of 7 eV on Cu, so the longitudinal modes and the highest frequency are less sure than the rest.", "The optical frequencies at Γ are without the shift of the longitudinal modes.", "The sums over the modes are given whether or not the crystal survives to each temperature, and leave out anharmonicity, thermal expansion and the spins' part.", "An instability between the calculated wavevectors could be missed, as could a weak one to a uniform strain.", "The Debye temperature is that of a Debye spectrum with the same mean frequency, and can lie far from the usual one, which rests on the sound waves.", "The dispersion's lines are in the reciprocal axes of the conventional cell, and run from Γ up to the wave that doubles the primitive cell. A point with * is interpolated, which is least sure for the lowest branches, and can make a real mode imaginary. At ζ = 0 the longitudinal modes have their shift for that direction. Only the lowest and the highest modes are listed, and … stands for the rest.", "Wavevectors q are in the reciprocal axes of the conventional cell.", "The remaining notes are on the crystal's structure and ground state.", "r²SCAN can choose the wrong magnetic order, or give one to a crystal that really has none."], "caution": "The crystal's structure or ground state is in some doubt; see the notes after the results.", "values": {"has_imaginary_modes": false, "highest_frequency_cm-1": 1236, "optical_frequencies_at_gamma_cm-1": [33, 39, 39, 41, 43, 43, 44, 45, 59, 64, 65, 66, 67, 69, 72, 74, 75, 77, 77, 77, 82, 84, 89, 90, 90, 92, 110, 117, 119, 120, 121, 123, 124, 124, 124, 125, 127, 131, 131, 135, 136, 136, 141, 143, 148, 149, 149, 152, 154, 159, 165, 166, 167, 167, 168, 172, 172, 173, 174, 174, 176, 176, 179, 183, 184, 205, 206, 214, 215, 246, 246, 247, 251, 301, 306, 308, 309, 322, 323, 324, 335, 396, 396, 403, 403, 505, 509, 509, 510, 570, 570, 573, 573, 589, 589, 606, 606, 638, 648, 650, 653, 953, 953, 954, 956, 981, 981, 991, 991, 1148, 1152, 1152, 1189, 1189, 1195, 1198, 1198], "highest_longitudinal_frequency_at_gamma_cm-1": 1225, "frequencies_at_zone_boundary_cm-1": {"q = (0, 0, 1/2)": [18, 18, 20, 20, 35, 35, 41, 41, 44, 44, 57, 57, 60, 60, 65, 65, 70, 70, 76, 76, 77, 77, 77, 77, 89, 89, 97, 97, 98, 98, 119, 119, 121, 121, 123, 123, 124, 124, 130, 130, 131, 131, 132, 132, 138, 138, 146, 146, 151, 151, 155, 155, 162, 162, 165, 165, 171, 171, 171, 171, 172, 172, 174, 174, 182, 182, 182, 182, 205, 205, 215, 215, 246, 246, 251, 251, 306, 306, 309, 309, 322, 322, 338, 338, 396, 396, 403, 403, 506, 506, 511, 511, 570, 570, 573, 573, 589, 589, 606, 606, 649, 649, 654, 654, 953, 953, 956, 956, 981, 981, 991, 991, 1150, 1150, 1189, 1189, 1196, 1196, 1198, 1198], "q = (0, 1/2, 1/2)": [32, 32, 49, 49, 50, 50, 52, 52, 59, 59, 63, 63, 66, 66, 77, 77, 86, 86, 89, 89, 90, 90, 97, 97, 104, 104, 104, 104, 113, 113, 115, 115, 117, 117, 122, 122, 125, 125, 128, 128, 133, 133, 134, 134, 137, 137, 141, 141, 146, 146, 149, 149, 157, 157, 159, 159, 168, 168, 169, 169, 175, 175, 179, 179, 180, 180, 183, 183, 205, 205, 214, 214, 246, 246, 247, 247, 304, 304, 307, 307, 321, 321, 324, 324, 397, 397, 408, 408, 504, 504, 508, 508, 573, 573, 576, 576, 589, 589, 604, 604, 640, 640, 646, 646, 952, 952, 954, 954, 981, 981, 990, 990, 1136, 1136, 1154, 1154, 1196, 1196, 1236, 1236], "q = (1/2, 0, 0)": [35, 35, 39, 39, 41, 41, 43, 43, 57, 57, 57, 57, 62, 62, 65, 65, 76, 76, 77, 77, 79, 79, 83, 83, 85, 85, 95, 95, 97, 97, 101, 101, 118, 118, 119, 119, 126, 126, 126, 126, 131, 131, 138, 138, 141, 141, 143, 143, 152, 152, 153, 153, 165, 165, 167, 167, 169, 169, 170, 170, 175, 175, 176, 176, 181, 181, 186, 186, 212, 212, 214, 214, 246, 246, 248, 248, 304, 304, 311, 311, 321, 321, 326, 326, 400, 400, 400, 400, 507, 507, 508, 508, 571, 571, 571, 571, 598, 598, 600, 600, 643, 643, 648, 648, 953, 953, 954, 954, 991, 991, 997, 997, 1150, 1150, 1160, 1160, 1194, 1194, 1194, 1194], "q = (1/2, 0, 1/2)": [35, 35, 40, 40, 41, 41, 43, 43, 55, 55, 59, 59, 65, 65, 68, 68, 71, 71, 73, 73, 83, 83, 85, 85, 86, 86, 92, 92, 94, 94, 103, 103, 119, 119, 120, 120, 124, 124, 125, 125, 136, 136, 139, 139, 140, 140, 142, 142, 151, 151, 152, 152, 165, 165, 167, 167, 169, 169, 172, 172, 176, 176, 179, 179, 181, 181, 182, 182, 212, 212, 212, 212, 246, 246, 248, 248, 307, 307, 309, 309, 321, 321, 327, 327, 400, 400, 400, 400, 507, 507, 508, 508, 571, 571, 571, 571, 598, 598, 599, 599, 643, 643, 647, 647, 953, 953, 954, 954, 993, 993, 995, 995, 1154, 1154, 1157, 1157, 1194, 1194, 1194, 1194], "q = (0, 1/2, 0)": [44, 44, 46, 46, 53, 53, 53, 53, 55, 55, 59, 59, 63, 63, 74, 74, 86, 86, 89, 89, 91, 91, 96, 96, 107, 107, 108, 108, 113, 113, 116, 116, 118, 118, 120, 120, 126, 126, 128, 128, 130, 130, 130, 130, 139, 139, 143, 143, 145, 145, 149, 149, 158, 158, 161, 161, 168, 168, 169, 169, 176, 176, 178, 178, 180, 180, 182, 182, 206, 206, 214, 214, 246, 246, 247, 247, 303, 303, 307, 307, 321, 321, 324, 324, 397, 397, 408, 408, 504, 504, 508, 508, 573, 573, 576, 576, 589, 589, 604, 604, 640, 640, 646, 646, 952, 952, 954, 954, 981, 981, 990, 990, 1136, 1136, 1155, 1155, 1196, 1196, 1236, 1236], "q = (1/2, 1/2, 1/2)": [46, 46, 46, 46, 56, 56, 56, 56, 68, 68, 68, 68, 78, 78, 78, 78, 86, 86, 86, 86, 90, 90, 90, 90, 98, 98, 98, 98, 114, 114, 114, 114, 120, 120, 120, 120, 126, 126, 126, 126, 134, 134, 134, 134, 143, 143, 143, 143, 153, 153, 153, 153, 160, 160, 160, 160, 163, 163, 163, 163, 174, 174, 174, 174, 179, 179, 179, 179, 211, 211, 211, 211, 246, 246, 246, 246, 306, 306, 306, 306, 322, 322, 322, 322, 403, 403, 403, 403, 506, 506, 506, 506, 574, 574, 574, 574, 596, 596, 596, 596, 642, 642, 642, 642, 953, 953, 953, 953, 990, 990, 990, 990, 1143, 1143, 1143, 1143, 1214, 1214, 1214, 1214], "q = (1/2, 1/2, 0)": [47, 47, 47, 47, 55, 55, 55, 55, 68, 68, 68, 68, 78, 78, 78, 78, 87, 87, 87, 87, 90, 90, 90, 90, 98, 98, 98, 98, 115, 115, 115, 115, 118, 118, 118, 118, 127, 127, 127, 127, 133, 133, 133, 133, 143, 143, 143, 143, 154, 154, 154, 154, 160, 160, 160, 160, 163, 163, 163, 163, 174, 174, 174, 174, 179, 179, 179, 179, 211, 211, 211, 211, 246, 246, 246, 246, 306, 306, 306, 306, 322, 322, 322, 322, 403, 403, 403, 403, 506, 506, 506, 506, 574, 574, 574, 574, 596, 596, 596, 596, 642, 642, 642, 642, 953, 953, 953, 953, 990, 990, 990, 990, 1143, 1143, 1143, 1143, 1214, 1214, 1214, 1214]}, "dispersion_cm-1": {"(ζ, 0, 0)": {"ζ = 0": [0, 0, 0, 33, 39, 39, 41, 43, 43, 44, 45, 60, 64, 65, 66, 67, 69, "…", 1152, 1153, 1189, 1189, 1195, 1198, 1198], "ζ = 1/4*": [20, 21, 35, 39, 40, 42, 42, 44, 45, 49, 51, 55, 62, 66, 67, "…", 1151, 1153, 1180, 1191, 1191, 1197, 1197], "ζ = 1/2": [35, 35, 39, 39, 41, 41, 43, 43, 57, 57, 57, 57, 62, 62, 65, 65, 76, 76, 77, 77, 79, 79, 83, 83, 85, 85, 95, 95, 97, 97, "…", 991, 991, 997, 997, 1150, 1150, 1160, 1160, 1194, 1194, 1194, 1194]}, "(0, ζ, 0)": {"ζ = 0": [0, 0, 0, 33, 39, 39, 41, 43, 43, 45, 59, 62, 64, 65, 66, 67, 69, "…", 1153, 1189, 1189, 1195, 1198, 1225], "ζ = 1/4*": [26, 26, 40, 42, 46, 48, 50, 51, 53, 59, 60, 63, 63, 66, 68, "…", 1174, 1193, 1193, 1219, 1232], "ζ = 1/2": [43, 43, 46, 46, 53, 53, 53, 53, 55, 55, 59, 59, 63, 63, 74, 74, 86, 86, 89, 89, 91, 91, 96, 96, 107, 107, 108, 108, 113, 113, "…", 990, 990, 1136, 1136, 1155, 1155, 1196, 1196, 1236, 1236]}, "(0, 0, ζ)": {"ζ = 0": [0, 0, 0, 33, 39, 39, 41, 43, 43, 44, 45, 59, 64, 65, 66, 67, 69, "…", 1153, 1189, 1189, 1195, 1195, 1198, 1198], "ζ = 1/4*": [9, 10, 17, 27, 30, 39, 43, 43, 44, 48, 51, 51, 64, 66, 66, "…", 1152, 1189, 1189, 1195, 1196, 1198, 1198], "ζ = 1/2": [18, 18, 20, 20, 35, 35, 41, 41, 44, 44, 57, 57, 60, 60, 65, 65, 70, 70, 76, 76, 77, 77, 77, 77, 89, 89, 97, 97, 98, 98, "…", 991, 991, 1150, 1150, 1189, 1189, 1196, 1196, 1198, 1198]}}, "density_of_states": {"bin_width_cm-1": 100, "percent_of_modes": [23, 34, 7, 8, 2, 9, 5, 0, 0, 7, 0, 5, 2]}, "mean_frequency_cm-1": 335, "mean_frequency_by_element_cm-1": {"K": 121, "Cu": 167, "S": 663, "Cl": 158, "O": 491}, "debye_temperature_of_the_mean_frequency_K": 643, "widest_gap_cm-1": 298, "branch_groups": [{"branches": 72, "range_cm-1": [0, 221], "kinetic_energy_percent": {"K": 33, "Cl": 27, "O": 24, "Cu": 11}}, {"branches": 4, "range_cm-1": [245, 251], "kinetic_energy_percent": {"Cl": 50, "O": 30, "S": 13}}, {"branches": 4, "range_cm-1": [301, 314], "kinetic_energy_percent": {"Cu": 48, "Cl": 32, "O": 17}}, {"branches": 4, "range_cm-1": [321, 338], "kinetic_energy_percent": {"Cu": 51, "Cl": 33, "O": 13}}, {"branches": 4, "range_cm-1": [396, 408], "kinetic_energy_percent": {"O": 100}}, {"branches": 4, "range_cm-1": [504, 511], "kinetic_energy_percent": {"O": 96}}, {"branches": 4, "range_cm-1": [570, 577], "kinetic_energy_percent": {"O": 78, "S": 21}}, {"branches": 4, "range_cm-1": [589, 606], "kinetic_energy_percent": {"O": 81, "S": 18}}, {"branches": 4, "range_cm-1": [638, 654], "kinetic_energy_percent": {"O": 79, "S": 21}}, {"branches": 4, "range_cm-1": [952, 956], "kinetic_energy_percent": {"O": 95}}, {"branches": 4, "range_cm-1": [981, 997], "kinetic_energy_percent": {"O": 59, "S": 40}}, {"branches": 8, "range_cm-1": [1136, 1236], "kinetic_energy_percent": {"O": 57, "S": 43}}], "zero_point_energy_meV_per_atom": 62.3, "vibrational_free_energy_meV_per_atom": {"50 K": 62, "100 K": 58, "200 K": 41, "298 K": 16, "600 K": -97, "1000 K": -302}, "vibrational_entropy_J_per_K_mol_atoms": {"50 K": 3.9, "100 K": 10.5, "200 K": 20.8, "298 K": 28.1, "600 K": 43.1, "1000 K": 55.1}, "isochoric_heat_capacity_J_per_K_mol_atoms": {"50 K": 6.7, "100 K": 12.4, "200 K": 17.2, "298 K": 19.6, "600 K": 22.8, "1000 K": 24.1}, "isochoric_specific_heat_at_298_K_J_per_g_K": 0.633, "mean_on_site_force_constant_N_per_m": {"K": 38, "Cu": 162, "S": 1197, "Cl": 65, "O": 348}, "rms_displacement_along_one_axis_at_298_K_Å": {"K": 0.154, "Cu": 0.157, "S": 0.124, "Cl": 0.154, "O": 0.155}, "rms_displacement_along_one_axis_at_0_K_Å": {"K": 0.065, "Cu": 0.055, "S": 0.049, "Cl": 0.064, "O": 0.07}, "rms_displacement_by_axis_at_298_K_Å": {"K": {"a": 0.141, "b": 0.154, "c": 0.167}, "Cu": {"a": 0.127, "b": 0.205, "c": 0.126}, "S": {"a": 0.118, "b": 0.132, "c": 0.124}, "Cl": {"a": 0.142, "b": 0.176, "c": 0.141}, "O": {"a": 0.147, "b": 0.169, "c": 0.147}}}, "structure": {"cell": {"a": 7.739, "b": 6.073, "c": 16.37}, "sites": [["K", "4c", 0.1173, 0.25, 0.2138], ["K", "4c", 0.1187, 0.25, 0.5949], ["Cu", "4c", 0.1199, 0.25, 0.9607], ["S", "4c", 0.1294, 0.25, 0.8017], ["Cl", "4c", 0.3389, 0.25, 0.0509], ["Cl", "4c", 0.3982, 0.25, 0.4521], ["O", "4c", 0.2758, 0.25, 0.8626], ["O", "4c", 0.4734, 0.25, 0.6425], ["O", "8d", 0.1325, 0.0516, 0.7511]], "relaxed_in": "r²SCAN", "starting_structure": "a measured one from the Crystallography Open Database"}, "ground_state": {"method": "r²SCAN", "program": "dft", "energy_above_hull_meV_per_atom": 0, "magnetic_order": "ferromagnetic", "kind_of_order_is_decided_in_this_method": false}, "notes_on_the_results": {"notes": ["The zone's boundary is listed only where a wave doubles the cell. The softest mode there has 24% of its kinetic energy on K, 23% on Cu, 23% on Cl and 21% on O, and moves the atoms mostly along b.", "The forces are those of its calculated ferromagnetic order at 0 K.", "The remaining notes are on the crystal's structure and ground state.", "The magnetic order is undecided, since the lowest states are too close to rank with confidence.", "The gap depends on the order: in r²SCAN and on the same k-points, another state, with opposed spins and no net moment, has a gap that is 0.09 eV wider.", "Without a U, the gap in r²SCAN of a compound with moments on an open d shell can be several times too narrow."]}, "run_times": {"this_property": ["r²SCAN single point, 156 runs (spin-polarised): from 54 s (40 atoms, 48 k-points) to 7.0 min (80 atoms, 24 k-points) on 16 vCPUs, summing to 5.5 h.", "PBEsol+U single point, 2 runs (40 atoms, 12 k-points, spin-polarised): 28 s each on 4 vCPUs (AMD EPYC).", "PBEsol+U single point (40 atoms, 60 k-points, spin-polarised): 31 s on 16 vCPUs (AMD EPYC).", "PBEsol+U search for the lowest filling of the orbitals (40 atoms, 4 k-points, spin-polarised, light settings): 28 s on 4 vCPUs (AMD EPYC).", "PBEsol+U relaxation (40 atoms, 12 k-points, spin-polarised, 5 steps): 18 s on 16 vCPUs (AMD EPYC).", "PBEsol+U single point with band energies, 3 runs (40 atoms, 60 k-points, spin-polarised): from 36 s (bands at 17 k-points) to 54 s (bands at 34 k-points) on 16 vCPUs (AMD EPYC), summing to 2.3 min.", "PBEsol+U DFPT permittivity and Born charges with their ground state (40 atoms, 24 k-points, further k-points of its own for the field's response, spin-polarised): 2.0 min on 16 vCPUs (AMD EPYC).", "phonopy, phonon spectrum and thermal properties from given force constants (40 atoms): 7 s on 4 vCPUs (AMD EPYC).", "phonopy, phonon density of states from given force constants (40 atoms): 3 s on 4 vCPUs (AMD EPYC).", "phonopy, phonon dispersion from given force constants (40 atoms): 2 s on 4 vCPUs (AMD EPYC).", "Together these used 89 vCPU-hours."]}}